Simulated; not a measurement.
{"formula": "InGaN2", "space_group": "I-42d", "property": "point defect", "of": {"defect": "Mg on In's site"}, "method": {"name": "r²SCAN supercell at one k-point, searched from several starting structures in PBEsol, relaxed in VASP, given its energies by single points in our DFT code, corrected for its size, and set against HSE06's band edges", "program": "VASP 6.6.1 for the supercells' structures, with our DFT code for their energies, our DFT code for the band edges and the permittivity, and pydefect 0.10.1 for the correction", "known_error": "Twenty-four acceptors' levels were 0.26 eV from measured ones on average, and mostly too deep; formation energies were 0.5 eV off for Schottky and Frenkel pairs, nearly all in halides, and a like calculation of neutral oxygen vacancies was 0.8 eV off. All those tests but the oxygen vacancies' had VASP's energies for the supercells, and not our DFT code's. The cells weren't relaxed again in our DFT code, which would usually change the energies only slightly."}, "notes": ["Charges from +1 to −1 were calculated, in a supercell of 64 atoms whose images lie 9.5 Å apart. There, at one mean-value k-point, away from Γ, VASP relaxed ten defect structures with PBEsol, and then, with r²SCAN, the best at each charge that the defect held. A relaxation stops, often at its first step in the second functional, once it is predicted to gain under 4 meV more in the first or 8 meV in the second, and that gain is counted. One that runs out of steps may have up to 50 meV left. The size correction (after Kumagai and Oba) uses a static permittivity of 12.0 to 12.3 by axis.", "Only the nearest neighbours are listed, so longer bonds may be left out."], "caution": "Some of these results are doubtful; see the notes after them.", "structure": {"cell": {"a": 4.771, "c": 9.364}, "sites": [["In", "4a", 0, 0, 0], ["Ga", "4b", 0, 0, 0.5], ["N", "8d", 0.2863, 0.25, 0.125]], "relaxed_in": "r²SCAN", "starting_structure": "a calculated one from the Alexandria database"}, "values": {"host_band_gap_eV": 1.5, "stable_charges": null, "transition_levels": [{"charges": "0/-1", "above_valence_band_eV": null, "below_conduction_band_eV": null}], "formation_energy_with_fermi_level_at_valence_band_top_eV": {"0": 1.89, "-1": 1.94}, "formation_energy_with_fermi_level_in_mid_gap_eV": 1.19, "growth_for_these_energies": {"chemical_potentials_from_elements_at_0_K_eV": {"Mg": -1.4, "In": 0.0}, "in_equilibrium_with": ["the phases into which the crystal would decompose, in its place", "elemental In", "solid InN from the Materials Project", "solid Mg₃N₂ from the Materials Project"]}}, "ground_state": {"method": "r²SCAN", "program": "our DFT code", "energy_above_hull_meV_per_atom": 33, "magnetic_order": "none"}, "notes_on_the_results": {"notes": ["Aligned by the mean electrostatic potential, HSE06's valence-band top lies 0.52 eV below r²SCAN's, and its conduction-band bottom 0.20 eV above r²SCAN's, whose gap is 0.78 eV with the supercell's settings. Unless it is said below, a deep level stays put while those edges move, so its depth changes by that edge's shift.", "The formation energies and levels are from single points in our DFT code with r²SCAN, at the same k-point, on the structures that VASP relaxed: the perfect cell's and the defect's at charges of +1, 0 and −1. The elements' energies are our DFT code's too, as the chemical potentials are. The structures, the spins, the orbitals that decide which states count and the band masses are VASP's. So are r²SCAN's own gap and band edges above.", "At a charge of −1, it has 4 N at 2.09 Å, where In had 4 N at 2.16 Å.", "By these energies the crystal can't form from N₂ at 1000 K and 1 bar (−1.03 eV for N), so, of the growths that its competing phases allow, the one that needs the least of that gas is taken, whether or not it is the best. These energies put the crystal 33 meV per atom above its competing phases of other formulas, so it is taken as level with them, which narrows the chemical potentials' range or fixes them.", "With two or more holes, this defect may have a lower structure than the search found, since the atoms around it can then bond or move in more ways than were tried. So the values that this is likeliest to change aren't given, and the others are for the structures that were found.", "The remaining notes are on the crystal's structure and ground state.", "At its size, the gap in r²SCAN is typically 20 to 40% too narrow, by our tests, and can be under half the real one."]}, "run_times": {"this_property": ["Our DFT code, r²SCAN single point, 5 runs: from 7 s (8 atoms, 5×5×5 k-mesh) to 41 s (64 atoms, 1 k-point) on 4 vCPUs, summing to 2.2 min.", "Our DFT code, HSE06 single point (8 atoms, 147 k-points): 8.5 min on 16 vCPUs (AMD EPYC).", "Our DFT code, r²SCAN single point with band energies (8 atoms, 6×6×6 k-mesh, bands at 4 k-points): 8 s on 4 vCPUs (AMD EPYC).", "Our DFT code, r²SCAN DFPT Γ-point phonons, permittivity and Born charges with their ground state (8 atoms, 400 k-points, further k-points of its own for the field's response): 30 s on 16 vCPUs (AMD EPYC).", "pydefect, finite-size charge corrections, 10 runs: 2 to 3 s each on 4 vCPUs, summing to 25 s.", "Its runs, timed or not, include those on the perfect crystal, and any on an element, but not those behind its hull of competing phases."]}}